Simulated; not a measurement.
{"formula": "BaSO4", "space_group": "I4_1/amd", "property": "band gap under pressure", "method": {"name": "r²SCAN, from cells of slightly less and more volume with the shape and atoms relaxed, at 0 K", "program": "dft", "known_error": "In our tests of r²SCAN on nine mostly stiff crystals without moments, the gap's dE/d ln V was on average 1.0 eV from the measured one and its dE/dP 7 meV per GPa, though a soft crystal's error per GPa can be many times that."}, "notes": ["The remaining notes are on the crystal's structure and ground state.", "The gap in r²SCAN is typically 20 to 30% too narrow, by our tests."], "caution": "Some of these results are doubtful; see the notes after them.", "structure": {"origin_choice": 2, "cell": {"a": 5.131, "c": 13.144}, "sites": [["Ba", "4a", 0, 0.75, 0.125], ["S", "4b", 0, 0.25, 0.375], ["O", "16h", 0, 0.0112, 0.3118]], "relaxed_in": "r²SCAN", "starting_structure": "a calculated one from the Open Quantum Materials Database"}, "values": {"gap_slope_with_pressure_meV_per_GPa": 45.7, "gap_slope_with_log_volume_eV": -3.23, "least_direct_gap_slope_with_log_volume_eV": null, "hydrostatic_bulk_modulus_GPa": 70.5}, "measured": ["Measured on BaSO4 (barite-type orthorhombic, Pnma): bulk modulus 58.6 GPa (powder, 300 K, high-pressure x-ray diffraction).", "Measured on BaSO4 (barite, Pnma): bulk modulus 55 GPa (single crystal, 298 K, adiabatic).", "Measured on BaSO4 (barite, Pnma): bulk modulus 54.5 GPa (isotropic polycrystal average)."], "ground_state": {"method": "r²SCAN", "program": "dft", "energy_above_hull_meV_per_atom": 38, "band_gap_eV": 6.63, "magnetic_order": "none"}, "notes_on_the_results": {"notes": ["With 2% less and more volume (steps of 0.02 in ln V), and the shape and atoms relaxed, the pressure changes by +1.49 and −1.33 GPa, which is a bulk modulus of 70.5 GPa. Each 1% of volume changes a by 0.31% and c by 0.39%.", "The r²SCAN gap changes by +63 meV when squeezed and by −66 meV when stretched, so dE/d ln V is −3.23 eV and dE/dP is 45.7 meV per GPa.", "The least direct gap changes by +55 meV when squeezed and by −69 meV when stretched. Those make no single slope. The squeezed side alone gives a dE/d ln V of −2.77 eV and the stretched side −3.45, and neither counts as a result.", "Its elastic constants didn't settle whether the structure is mechanically stable, and these results are for it with its symmetry kept.", "The remaining notes are on the crystal's structure and ground state.", "The crystal's relaxation began in space group I4_1/a with 12 atoms in the primitive cell, and ended within 0.03 Å of the higher symmetry of space group I4_1/amd.", "The crystal lies 38 meV per atom above another structure of this formula, a measured one (COD 8107510) in space group Pnma."]}, "run_times": {"this_property": ["r²SCAN relaxation in a fixed cell, 5 runs (12 atoms, 200 k-points): from 12 s (1 step) to 16 s (4 steps) on 16 vCPUs (Intel Xeon), summing to 67 s.", "r²SCAN single point with band energies, 3 runs (12 atoms, 75 k-points, bands at 24 k-points): 13 to 14 s each on 4 vCPUs (Intel Xeon), summing to 41 s.", "Together these used 21 vCPU-minutes."]}}